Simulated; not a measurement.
{"defect": "a dangling bond on Ge, backed by two Ge and one O", "passivant": "Al in place of the Ge", "place": "0.8 Å into the Ge from interface 1, Ge(001) under GeO₂", "stack": "GeO₂ on Ge(001)", "series": ["one dangling bond's passivants (at H99, a dangling bond on Ge, backed by two Ge and one O) in a stack of GeO₂ on Ge(001), by the passivant", "Al in place of the Ge on the dangling bonds in a stack of GeO₂ on Ge(001)"], "model": "The clean cell has 193 atoms and is 11.4 × 11.4 Å in the plane. It repeats 18 Å of Ge and 11 Å of amorphous GeO₂, with no vacuum. In the plane the Ge has r²SCAN's lattice constant (a = 5.677 Å). The film is one small, fully bonded network of about 3.6 g/cm³, which stands in for the glass. The channel's atoms with one, two and three bonds to O number 4, 4 and 0 at interface 1, and 1, 4 and 3 at interface 2. The cell is one of 48 networks that were annealed by switching bonds under a model of springs, with six H atoms on chosen sorts of site. The learned potential PET-MAD relaxed the lowest, and r²SCAN chose among eight for a low energy, a clean gap, a small field in the channel and a usual density. The cell was aged until 47 anneals and pushes with PET-MAD proposed nothing that r²SCAN put 0.01 eV lower. r²SCAN then relaxed its atoms and its period. A real interface has many local structures, and this is only one.", "method": "Plane-wave PAW DFT in our DFT code, with waves that fade out about a cutoff of 510 eV and end at 561, the one k-point (¼, ¼, ¼) and 0.01 eV of Gaussian smearing. The meta-GGA r²SCAN and the screened hybrid HSE06 each relaxed all the atoms, at a fixed lattice. The learned potential PET-MAD, which knows no charge, relaxed 11 starts of the bare defect and 30 with the passivant, and proposed their forms. Rough neutral single points, and then the relaxed states' orbitals, suggested which charges could be stable with the Fermi level between about -1.6 and 1.6 eV on HSE06's scale below. No charge past ±4 was tried, nor past ±2 in a cell that differs from the clean one only by an O atom or an added H. r²SCAN relaxed the likeliest forms, and any that were built by rule, with the charge +1, 0 or −1 when bare and +2, +1, 0, −1 or −2 with the passivant. HSE06 relaxed the lowest of them, and further starts. Each charge's lowest state was then solved again with a free spin and a search for lower electronic states. A charge counts only if it stays at the defect, and its periodic images are removed by this study's own solution of Komsa and Pasquarello's model for layered dielectrics. The single points are only of the charges that HSE06 holds. So small a cell can't show a shallow level. A layer's band edges are calculated apart, in the same functional on a k-mesh, and lined up by the potential at its inner atoms. They are the bulk material's, and lack a thin layer's confinement, though a monolayer's are those of the lone sheet. A crystal's have r²SCAN's shift from spin–orbit coupling, which nothing else has, and a glass's lie in the tails of its bands. No energy has vibrations or temperature.", "known_errors": "Against 10 measured activation energies of H₂'s reaction with dangling bonds and of the H's loss, with zero-point terms, HSE06 was 0.35 eV off on average (16% of their size). That missed our marks, but beat predicting no change between like cases. The others' mean misses were: HISS 0.36 eV (17%), r²SCAN 0.39 eV (18%). At the Si and Ge of a channel, its barriers counted from H₂ in the gas were on average 0.33 eV too low (21%), and its energies to free an H atom 0.48 eV too high (18%). Some of the measured barriers count from H₂ dissolved in the oxide, which could move that first error by 0.1 eV (6%) either way. Those are all in Si, SiGe, SiC or SiO₂, and no other material's, passivant's or step's energy was checked. r²SCAN's anharmonic X–H stretches were on average 2.6% from 12 measured ones, some of them on free surfaces. That failed our check, as it did no better between like cases than predicting no change. Against 10 measured levels of dangling bonds at Si and SiC under SiO₂, HSE06 was 0.58 eV off on average (28% of the gap). That failed our check, as it did no better between like cases than predicting no change. On Si its +1/0 levels were on average 0.31 eV too low (28%), and its 0/−1 levels 0.13 eV too high (12%). On SiC those of a C adatom over a second-layer C, which may not be the measured centre, were 2.01 eV too high (62%). Against 46 measured levels of main-group defects in bulk crystals, placed in the middle of such stacks' channels, HSE06 gave a value for 43, and was 0.13 eV off on average (7% of the gap). That missed our marks, but beat predicting no change between like cases. Against 24 measured levels of transition metals placed likewise, HSE06 was 0.18 eV off on average (13% of the gap). That passed our check. Against 9 measured levels in insulators, which are less surely assigned, HSE06 gave a value for 7, and was 0.54 eV off on average (8% of the insulator's calculated gap), mostly too low. That missed our marks, but beat predicting no change between like cases. Against 36 measured valence offsets at insulators, HSE06 was 0.73 eV off on average (36% of their size), mostly too low. That missed our marks, but beat predicting no change between like cases. HSE06's isotropic hyperfine couplings were a median of 22% from 9 measured ones. That missed our marks, but beat predicting no change between like cases. This stack's HSE06 barrier for holes from Ge into amorphous GeO₂, as a mean over its interfaces, is 0.64 eV (16%) under the median of 3 laboratories' measurements, which span 0.9 eV. A 4×4 k-mesh moved r²SCAN's formation energies of seven defects by up to 0.03 eV (about 1%) in a stack on Si that is 12 Å wide, and a Si vacancy's by 0.18 eV (about 5%) in one of 11 Å. The search for forms had one round unless the method says two, and it can miss a lower one, above all in a glass. After one round, a harder search put some charge over 0.1 eV lower in r²SCAN in 18 of 70 random defects, by 0.55 eV on average (19% of those formation energies) and up to 1.3. After two, a third round did so in 8 of 50 others, by 0.47 eV on average (23% of those formation energies) and up to 1.0. A state with fewer than two unpaired electrons had our DFT code's light search for lower electronic states, and its standard one lowered none of 180 such states. In 139 defects, VASP's r²SCAN levels on the same structures differed by 0.02 eV on average (0.8% of the first layer's HSE06 gap). In 73 cases drawn at random, a wider search from another seed found a passivated form over 0.1 eV lower in r²SCAN for 21, by up to 3.44 eV (74% of its binding energy). In 69 cases, VASP's r²SCAN binding energy on the same structures differed by 0.03 eV on average (0.5%).", "notes": ["Where a charge has rebonded, that goes into its binding and reaction energies too.", "At a level outside the gap of Ge, one of the two charges would in time give its carrier to those bands. It stays at the defect here, since this thin cell's gap is wider or its own atoms hold it.", "With the passivant: In HSE06's charge −1 and −2 every held start rebonded, so that the defect left the site at which it was made, or spread into the glass. A level to a charge that stayed includes that rearrangement, which needn't be undone when the carrier returns.", "With the passivant: In r²SCAN charge 0 lies 0.46 eV lower, by its relaxation alone, once the defect has moved to a site nearby, which isn't counted here.", "With the passivant: In charge −1 the atoms ended in different forms in HSE06 and r²SCAN, so part of their difference is one of structure.", "With the passivant: In HSE06's charge −1 the unpaired carrier is diffuse, with 45% of its spin near the defect and at most 11% on any atom, and the level −1/−2 lies near or past a band edge. So that may be a shallow state which this small cell confines, and whose depth it can't give."], "conventions": "Edges, levels and orbitals count from each functional's own valence edge of Ge, where that layer comes nearest to the bare defect. A built-in field makes that edge vary with depth, which moves any energy that changes the charge. A binding energy is what it takes to remove the passivant, and a reaction energy is negative where passivation gives energy off. A solid element has its r²SCAN structure, a dense k-mesh, and no spin unless it's Cr, Mn, Fe, Co or Ni. A hybrid's energy for a metal is a doubtful zero, as the program often warned there of an unstable state, and its search lowered Co and Ni by 0.1 to 0.3 eV an atom. An energy at an edge or at mid-gap has the Fermi level there in Ge, and each defect in its lowest held charge. Atoms keep their numbers in the clean stack, added ones follow those, and z runs across the layers. Each near atom is at its periodic image nearest the defect, so a bond may cross the cell's edge. An IAO charge is an atom's charge in our DFT code's intrinsic atomic orbitals.", "band_edges_eV": {"HSE06": {"Ge": {"valence": 0.0, "conduction": 0.67}, "amorphous GeO₂": {"valence": -3.55, "conduction": 1.64}}, "HISS": {"Ge": {"valence": 0.0}, "amorphous GeO₂": {"valence": -4.05, "conduction": 2.23}}, "TASK": {"Ge": {"valence": 0.0, "conduction": 0.73}, "amorphous GeO₂": {"valence": -3.13, "conduction": 2.1}}, "r²SCAN": {"Ge": {"valence": 0.0, "conduction": 0.26}, "amorphous GeO₂": {"valence": -2.88, "conduction": 1.06}}, "G₀W₀ from HSE06, in the bulk crystal, on HSE06's scale, with no like correction to the defect's levels": {"known_error": "G₀W₀'s edges aren't shown to be better than the hybrids'.", "Ge": {"valence": -0.51, "conduction": 0.27}}}, "reaction_energy_at_mid-gap_eV": {"exchanging atoms with fcc Al and Ge": {"HSE06": -2.55, "HISS": -2.74, "r²SCAN": -2.66}}, "effect on the gap of Ge": {"bare, it has a deep level in the gap; with the passivant, it has a level in the gap that may be shallow, as in HSE06 its carrier is diffuse, with a charge that has rebonded": ["HSE06", "HISS"], "bare, it has a deep level in the gap; with the passivant, it has the charge −2 across the gap, as a fixed charge or an ionised acceptor": ["TASK", "r²SCAN"]}, "lowest_held_charges_as_the_Fermi_level_rises_through_that_gap": {"bare": {"HSE06": ["0", "−1"], "HISS": ["+1", "0", "−1"], "TASK": ["0", "−1"], "r²SCAN": ["0", "−1"]}, "passivated": {"HISS": ["−1", "−2"], "TASK": ["−2"], "r²SCAN": ["−2"]}}, "charge_transition_levels_eV": {"bare": {"+1/0": {"HSE06": -0.04, "HISS": 0.07, "TASK": -0.28}, "0/−1": {"HISS": 0.52, "TASK": 0.22, "r²SCAN": 0.05}}, "passivated": {"0/−1": {"HSE06": -0.26, "HISS": -0.02, "r²SCAN": 0.34}}}, "agreement_of_the_functionals": {"all_give_the_reaction_with_the_elements_one_sign": true}, "bare_at_mid-gap_in_HSE06": [{"charge": "−1", "net_spin_moment_mu_B": 0, "atoms": [{"atom": "Ge91", "bonds_angstrom": {"O165": 1.805, "Ge81": 2.592, "Ge88": 2.62}, "bond_angles_degrees": [89.6, 89.9, 95.8], "iao_charge": 0.42, "iao_charge_in_the_clean_stack": 0.62}], "largest_move_of_a_host_atom_angstrom": {"within 5 Å": 0.58, "beyond": 0.07}, "localised_orbitals": [{"eV": -0.16, "spin": "both", "filling": 1.0, "share_on_the_near_atoms": 0.59, "largest_shares": {"Ge91": 0.23, "Ge88": 0.09, "Ge81": 0.09, "O165": 0.05}}], "included_correction_for_periodic_images_eV": 0.02}], "passivated_in_HSE06": [{"charge": "0", "net_spin_moment_mu_B": 0, "atoms": [{"atom": "Al194", "bonds_angstrom": {"O165": 1.698, "O156": 2.007, "Ge88": 2.448, "Ge81": 2.623}, "bond_angles_degrees": [97.5, 98.0, 101.3, 105.4, 110.1, 142.5], "iao_charge": 0.86}], "new_bonds_angstrom": {"Ge81–Al194": 2.62, "Ge88–Al194": 2.45, "O156–Al194": 2.01, "O165–Al194": 1.7}, "largest_move_of_a_host_atom_angstrom": {"within 5 Å": 0.9, "beyond": 1.09}, "included_correction_for_periodic_images_eV": -0.02}, {"charge": "−1", "net_spin_moment_mu_B": 1, "atoms": [{"atom": "Al194", "bonds_angstrom": {"O165": 1.701, "O145": 1.724, "Ge81": 2.55, "Ge88": 2.587}, "bond_angles_degrees": [96.0, 101.0, 102.2, 114.4, 118.6, 120.6], "iao_charge": 0.94}, {"atom": "Ge92", "bonds_angstrom": {"Ge97": 2.466, "Ge83": 2.47, "Ge84": 2.489}, "bond_angles_degrees": [93.2, 96.3, 98.4], "iao_charge": -0.12, "iao_charge_in_the_clean_stack": 0.45}, {"atom": "O145", "bonds_angstrom": {"Ge126": 1.712, "Al194": 1.724}, "bond_angles_degrees": [131.5], "iao_charge": -0.87, "iao_charge_in_the_clean_stack": -0.81}], "new_bonds_angstrom": {"Ge81–Al194": 2.55, "Ge88–Al194": 2.59, "O145–Al194": 1.72, "O165–Al194": 1.7}, "broken_bonds_angstrom": {"Ge92–O145": 3.16}, "largest_move_of_a_host_atom_angstrom": {"within 5 Å": 1.9, "beyond": 1.14}, "hirshfeld_spins": {"Ge81": 0.11, "Ge88": 0.1, "Ge96": 0.06, "Ge90": 0.06}, "hyperfine_couplings_MHz": [{"atom": "Ge88", "isotope": "Ge-73", "isotropic": -16.5, "principal_values": [-29.4, -10.4, -9.7]}, {"atom": "Ge81", "isotope": "Ge-73", "isotropic": -8.6, "principal_values": [-23.3, -1.4, -0.9]}, {"atom": "Al194", "isotope": "Al-27", "isotropic": -14.7, "principal_values": [-20.9, -20.6, -2.5]}, {"atom": "Ge90", "isotope": "Ge-73", "isotropic": 8.8, "principal_values": [0.8, 12.7, 13.0]}], "localised_orbitals": [{"eV": 0.24, "spin": "down", "filling": 0.0, "share_on_the_near_atoms": 0.42, "largest_shares": {"Ge81": 0.1, "Ge88": 0.09, "Ge96": 0.06, "Ge90": 0.05}}], "included_correction_for_periodic_images_eV": 0.06}, {"charge": "−2", "net_spin_moment_mu_B": 0, "atoms": [{"atom": "Al194", "bonds_angstrom": {"O165": 1.713, "O145": 1.738, "Ge81": 2.502, "Ge88": 2.534}, "bond_angles_degrees": [99.0, 102.3, 104.1, 113.6, 117.4, 117.9], "iao_charge": 0.9}, {"atom": "Ge92", "bonds_angstrom": {"Ge97": 2.465, "Ge83": 2.47, "Ge84": 2.488}, "bond_angles_degrees": [92.8, 96.2, 99.1], "iao_charge_in_the_clean_stack": 0.45}, {"atom": "O145", "bonds_angstrom": {"Ge126": 1.706, "Al194": 1.738}, "bond_angles_degrees": [131.1], "iao_charge": -0.87, "iao_charge_in_the_clean_stack": -0.81}], "new_bonds_angstrom": {"Ge81–Al194": 2.5, "Ge88–Al194": 2.53, "O145–Al194": 1.74, "O165–Al194": 1.71}, "broken_bonds_angstrom": {"Ge92–O145": 3.19}, "largest_move_of_a_host_atom_angstrom": {"within 5 Å": 1.91, "beyond": 1.13}, "included_correction_for_periodic_images_eV": 0.16, "near_atoms_angstrom": {"Al194": [0.42, -0.24, -0.01], "O165": [-0.8, -1.41], "O145": [1.19, 0.38, 1.42], "Ge88": [-0.68, 1.43, -1.57], "Ge81": [2.02, -1.29, -1.63], "Ge126": [0.68, 1.55, 2.55], "O156": [-1.06, 1.41, 2.62], "Ge94": [-1.94, -2.59, -0.4], "Ge80": [-2.21, 0.12, -3.03], "Ge92": [3.01, 2.47, -0.15], "Ge96": [-1.79, 3.41, -0.67], "O187": [-1.53, -1.72, 3.17], "O148": [1.3, -2.18, 3.0], "Ge73": [0.69, -2.8, -3.07], "O150": [-2.62, 3.18, 0.9], "Ge75": [0.61, 2.84, -3.12], "Ge122": [-2.14, 2.78, 2.51], "Ge83": [2.02, 4.2, -1.62], "Ge84": [4.73, 1.57, -1.71], "Ge97": [4.62, 3.96, 0.96]}}], "higher_forms_with_the_passivant": {"charge 0": {"r²SCAN": [{"eV_higher": 0.45, "net_spin_moment_mu_B": 0, "new_bonds_angstrom": {"Ge81–Al194": 2.49, "O148–Al194": 1.92, "O158–Al194": 1.89, "O165–Al194": 1.68}}]}, "charge −1": {"HSE06": [{"net_spin_moment_mu_B": 1, "new_bonds_angstrom": {"Ge81–Al194": 2.55, "Ge88–Al194": 2.5, "O156–Al194": 1.73, "O165–Al194": 1.7}, "broken_bonds_angstrom": {"Ge122–O156": 3.18}}]}, "charge −2": {"r²SCAN": [{"eV_higher": 1.39, "net_spin_moment_mu_B": 0, "new_bonds_angstrom": {"Ge81–Al194": 2.53, "Ge88–Al194": 2.51, "O156–Al194": 1.71, "O165–Al194": 1.7}, "broken_bonds_angstrom": {"Ge122–O156": 3.19}}]}}, "charges_tried_and_not_held_with_the_passivant": {"TASK": {"−1": "a hole lay in the stack's own filled states, wholly or in part"}, "r²SCAN": {"+2": "a hole lay in the stack's own filled states, wholly or in part", "+1": "a hole lay in the stack's own filled states, wholly or in part"}}, "run_times": ["r²SCAN relaxation in our DFT code, 9 runs (192 to 193 atoms): 119 to 332 s each on 16 vCPUs (AMD EPYC).", "search of the defect's forms with the learned potential PET-MAD, 2 runs (192 atoms): 136 to 396 s each on 16 vCPUs (AMD EPYC).", "r²SCAN single point with a search for lower states in our DFT code, 4 runs (192 to 193 atoms): 159 to 287 s each on 16 vCPUs (AMD EPYC).", "r²SCAN rough single points on the proposed forms in our DFT code, 4 runs (192 atoms): 134 to 175 s each on 16 vCPUs (AMD EPYC, AMD EPYC 9755, Intel Xeon 6975P-C).", "HSE06 relaxation in our DFT code (193 atoms): 317 s on 32 vCPUs (AMD EPYC).", "HSE06 single point with a search for lower states in our DFT code, 4 runs (192 to 193 atoms): 43 to 56 s each on one H200.", "HSE06 relaxation in our DFT code, 3 runs (192 atoms): 20 to 33 s each on one H200.", "HISS single point with a search for lower states in our DFT code, 4 runs (192 to 193 atoms): 60 to 87 s each on one H200.", "TASK single point with a search for lower states in our DFT code, 4 runs (192 to 193 atoms): 150 to 266 s each on 16 vCPUs (AMD EPYC).", "r²SCAN relaxation in our DFT code, 16 runs (192 to 193 atoms): 14 to 31 s each on one H100.", "r²SCAN single point with a search for lower states in our DFT code, 3 runs (192 atoms): 14 to 24 s each on one H100.", "HSE06 relaxation in our DFT code, 4 runs (192 atoms): 20 to 41 s each on one H100.", "HSE06 single point with a search for lower states in our DFT code, 3 runs (192 atoms): 43 to 47 s each on one H100.", "HISS single point with a search for lower states in our DFT code, 3 runs (192 atoms): 59 to 74 s each on one H100.", "TASK single point with a search for lower states in our DFT code, 3 runs (192 atoms): 14 to 18 s each on one H100."]}